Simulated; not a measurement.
{"formula": "RhNb5Te12", "space_group": "C2/m", "property": "plasma frequency and Fermi velocity", "method": {"name": "r²SCAN+rVV10", "program": "The DFT code and BoltzTraP2 26.3.1", "known_error": "In our tests on 28 metals, its plasma frequencies missed the measured ones by 13% in the median and were mostly too high, most of all in the magnets Fe and FeSn, at 1.7 and 2.6 times the measured."}, "notes": ["BoltzTraP2 interpolated the bands from 368 irreducible k-points. The sums over the Fermi surface are at 300 K, without spin–orbit coupling. The plasma frequency is Drude's, unscreened. All electrons are taken to have one mean free path λ, which isn't calculated. Correlations that make electrons heavier are left out.", "These are the figures of the magnetic order that is given, and can change much with that order."], "caution": "The crystal's structure or ground state is in some doubt; see the notes after the results.", "values": {"plasma_frequency_eV": 2.62, "rms_fermi_velocity_1e5_m_per_s": 4.04, "resistivity_times_mean_free_path_1e-16_ohm_m2": 30.8, "lowest_plasma_frequency_eV": 0.55, "highest_plasma_frequency_eV": 3.26, "resistivity_times_mean_free_path_along_best_axis_1e-16_ohm_m2": 20.4, "resistivity_times_mean_free_path_along_worst_axis_1e-16_ohm_m2": 418, "spin_polarisation_of_current_percent": -24}, "structure": {"cell": {"a": 6.317, "b": 11.158, "c": 14.03, "beta": 97.63}, "sites": [["Rh", "2a", 0, 0, 0], ["Nb", "2d", 0, 0.5, 0.5], ["Nb", "4g", 0, 0.3649, 0], ["Nb", "4h", 0, 0.1664, 0.5], ["Te", "4i", 0.1277, 0, 0.3695], ["Te", "4i", 0.2616, 0, 0.8606], ["Te", "8j", 0.1254, 0.333, 0.3688], ["Te", "8j", 0.1896, 0.1707, 0.1195]], "relaxed_in": "r²SCAN+rVV10", "starting_structure": "a calculated one from the Alexandria database"}, "ground_state": {"method": "r²SCAN+rVV10", "program": "dft", "energy_above_hull_meV_per_atom": 59, "magnetic_order": "ferromagnetic", "kind_of_order_is_decided_in_this_method": false}, "notes_on_the_results": {"notes": ["The plasma frequency is 3.26 eV along a, 3.11 along b and 0.55 normal to the ab plane, with a root mean square of 2.62.", "The resistivity times λ is 20.4 × 10⁻¹⁶ Ω m² along a, 21.9 along b and 418 normal to the ab plane, with a harmonic mean of 30.8.", "The mean plasma frequency is 1.61 eV for the majority spin and 2.06 eV for the minority spin, which add in squares. In these sums the two spins have 0.24 and 0.20 states per eV and atom, with root-mean-square velocities of 3.35 and 4.76 × 10⁵ m/s. With one relaxation time, the current's spin polarisation is 24%, in favour of the minority spin.", "The remaining notes are on the crystal's structure and ground state.", "The magnetic order is undecided, since the lowest states are too close to rank with confidence. DFT often gives a metal weak moments that the real one lacks, so this one's may not be real."]}, "run_times": {"this_property": ["r²SCAN+rVV10 single point with band energies, 5 runs (18 atoms, 256 k-points, spin-polarised): from 94 s (bands at 55 k-points) to 5.4 min (bands at 320 k-points) on 16 vCPUs (Intel Xeon), summing to 18 min.", "BoltzTraP2, band interpolation and Boltzmann transport, 3 runs (18 atoms, 15 bands): from 2 s (55 irreducible k-points) to 4 s (368 irreducible k-points) on 4 vCPUs (AMD EPYC), summing to 9 s.", "Together these used 4.8 vCPU-hours."]}}